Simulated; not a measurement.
{"material": "amorphous Ga₂O₃ on monolayer MoTe₂", "family": "amorphous insulators on monolayer channels", "design": {"channel": "MoTe2", "host": "Ga", "guest": null, "share": 0.2, "nitrogen": 0}, "what": "one periodic stack of amorphous Ga₂O₃ and monolayer MoTe₂, with two interfaces", "formula": "Ga68Mo12H8O106Te24", "method": "A stack is periodic, with one perfect trigonal prismatic sheet of 12 formula units between the two faces of a film of the insulator. The film was melted and quenched alone by the learned potential PET-MAD, with every mass set to 25 u, and four hydrogens on each face, which extra anions balance (two H₂O in an oxide). Restraints kept it within 21 Å, the anions apart, and each hydrogen on an anion near its face. That potential, with D3's dispersion, laid the sheet on the film and set the stack's height. Then r²SCAN+rVV10 relaxed its atoms for up to about eight steps at Γ, and r²SCAN at one other k-point lined up the sheet and the film's middle by the potentials at their atoms. The insulator's edges are medians over 6 cells of the glass alone, which PET-MAD quenched and r²SCAN relaxed. They are from PBE0 with 1/ε∞ of exact exchange, in one snapshot of PET-MAD's zero-point and 300 K vibrations. The sheet is cut from the 2H crystal, as r²SCAN+rVV10 relaxes that. Its edges are the free sheet's in HSE06, each moved as spin–orbit coupling moves r²SCAN's. The code is our DFT code, but for the crystal, the spin–orbit shifts and the glass's ε∞, which are VASP's.", "check_against_measurements": {"summary": "This method failed its check, against 20 barriers for holes by photoemission on MoS₂ and WS₂ of one or more layers. A change of insulator was 1.31 eV off (root mean square), where 0.5 was allowed and predicting no change gives 1.28. The values were 1.0 eV off, and the worst, one each of TiO₂ and ZnO, 2.5 eV. Three changes of channel on silica were 0.95 eV off, against 0.57. Six conduction edges by internal photoemission were from 0.4 eV too low to 1.4 eV too high. These figures are from before hydrogen was tethered to the anions in the melt. The channel's gap, which the barrier for electrons subtracts, is unchecked, as are the density, the permittivity and the bonds.", "properties": {}}, "caveats": ["The barriers rest on the dipoles of the film's faces, which the potential and the assumed amount of hydrogen set, and the standard errors leave that out. The potential feels no long-range field, and nothing keeps a film unpolarised. So a stack's barriers are for the film's middle, between faces whose own can differ by 2 eV. An insulator that is grown on a sheet may meet it quite differently, and its screening of the sheet's gap isn't included.", "A stack has a gap if r²SCAN gives it over 0.3 eV at its one k-point. The others are averaged in, and the mean is unsound if they are the majority.", "By our own rule, a cell is partly crystallised if its cations' strongest Bragg peak is over half a perfect crystal's. Glassy ones have 0.15 to 0.4 of it, and some lie between.", "The hybrid's gaps of these glasses can miss those of real films by about 2 eV either way. Silica's is 9.9 eV against a measured 8.9 (Afanas'ev and Stesmans, 2000).", "The quick quench leaves defects in some films, such as molecules of water, or silicon with under four anions."], "this_stack": {"electron_barrier_ev": -0.238, "hole_barrier_ev": 3.551, "r2scan_gap_at_one_k_point_ev": 1.064}, "mean_of_all_stacks": {"electron_barrier_ev": -0.324, "hole_barrier_ev": 3.636, "percent_with_a_gap": 93.333}, "partly_crystallised": false, "strongest_bragg_peak_of_the_cations": 0.261, "closest_pair_across_without_hydrogen": {"atoms": "Te–O", "angstrom": 3.11}, "hydrogens_on_no_anion": 0, "quench_ps": 15.0, "structure_from_learned_potential": {"lattice_angstrom": [[12.271, 0.0, 0.0], [-6.135, 10.627, 0.0], [0.0, 0.0, 27.236]], "sites_fractional": [["Mo", 0.1639, 0.6745, 0.0645], ["Te", 0.8318, 0.3421, 0.0001], ["Te", 0.8314, 0.342, 0.1319], ["Mo", 0.3308, 0.0083, 0.0642], ["Te", 0.9975, 0.6747, 0.9983], ["Te", 0.9991, 0.6753, 0.131], ["Mo", 0.1644, 0.1743, 0.0653], ["Te", 0.8313, 0.8419, 0.0006], ["Te", 0.8314, 0.8412, 0.1315], ["Mo", 0.3312, 0.5087, 0.0652], ["Te", 0.997, 0.1744, 0.9998], ["Te", 0.9986, 0.1753, 0.1316], ["Mo", 0.4985, 0.8422, 0.0648], ["Te", 0.164, 0.5073, 0.9988], ["Te", 0.1649, 0.5094, 0.131], ["Mo", 0.4971, 0.3422, 0.066], ["Te", 0.1639, 0.0077, 0.9983], ["Te", 0.1656, 0.0079, 0.1307], ["Mo", 0.6635, 0.6748, 0.0657], ["Te", 0.3313, 0.3413, 0.9994], ["Te", 0.33, 0.3415, 0.1315], ["Mo", 0.831, 0.009, 0.0664], ["Te", 0.4976, 0.6739, 0.9993], ["Te", 0.4971, 0.6758, 0.1311], ["Mo", 0.6645, 0.1763, 0.0663], ["Te", 0.3313, 0.8412, 0.9984], ["Te", 0.3307, 0.8413, 0.1298], ["Mo", 0.8322, 0.5088, 0.0655], ["Te", 0.4992, 0.1786, 0.0003], ["Te", 0.4949, 0.173, 0.1311], ["Mo", 0.9988, 0.8412, 0.0651], ["Te", 0.6642, 0.5077, 0.9996], ["Te", 0.6639, 0.508, 0.1311], ["Mo", 0.998, 0.342, 0.0658], ["Te", 0.6668, 0.0115, 0.0002], ["Te", 0.6628, 0.008, 0.1321], ["O", 0.3464, 0.77, 0.6398], ["O", 0.8016, 0.4522, 0.5241], ["O", 0.1674, 0.7339, 0.584], ["O", 0.2969, 0.6118, 0.8635], ["Ga", 0.3253, 0.2501, 0.5559], ["Ga", 0.6571, 0.0821, 0.6644], ["O", 0.699, 0.9033, 0.7812], ["Ga", 0.1915, 0.6285, 0.4517], ["O", 0.6352, 0.2398, 0.581], ["O", 0.4701, 0.7945, 0.8104], ["Ga", 0.9813, 0.6673, 0.8411], ["Ga", 0.0604, 0.2249, 0.7976], ["O", 0.2215, 0.5299, 0.5783], ["Ga", 0.5627, 0.8797, 0.4091], ["Ga", 0.1951, 0.0315, 0.6214], ["O", 0.8155, 0.2816, 0.7853], ["O", 0.1423, 0.3262, 0.391], ["O", 0.9611, 0.7234, 0.3458], ["Ga", 0.7714, 0.3433, 0.7332], ["Ga", 0.5419, 0.8782, 0.7509], ["O", 0.3574, 0.2007, 0.7359], ["O", 0.3181, 0.0955, 0.5744], ["O", 0.0771, 0.6385, 0.6682], ["O", 0.8479, 0.8218, 0.4146], ["Ga", 0.0566, 0.9361, 0.8298], ["O", 0.7426, 0.4135, 0.33], ["O", 0.4967, 0.6435, 0.6299], ["Ga", 0.6514, 0.3754, 0.274], ["Ga", 0.5202, 0.5303, 0.7352], ["O", 0.2994, 0.5637, 0.4448], ["O", 0.5141, 0.4042, 0.2856], ["O", 0.2121, 0.7704, 0.4161], ["O", 0.6336, 0.2579, 0.2318], ["Ga", 0.2802, 0.0799, 0.3697], ["Ga", 0.371, 0.2974, 0.6657], ["Ga", 0.3032, 0.9204, 0.4521], ["O", 0.7383, 0.5518, 0.2527], ["Ga", 0.6809, 0.7512, 0.5514], ["Ga", 0.0557, 0.1769, 0.4996], ["O", 0.5624, 0.8375, 0.6871], ["O", 0.7131, 0.0482, 0.6047], ["Ga", 0.3875, 0.8971, 0.305], ["Ga", 0.0742, 0.4256, 0.5411], ["O", 0.8712, 0.5186, 0.7305], ["Ga", 0.1975, 0.0993, 0.7563], ["O", 0.5139, 0.3026, 0.3854], ["Ga", 0.7619, 0.7218, 0.8392], ["O", 0.4965, 0.057, 0.9069], ["O", 0.0411, 0.8195, 0.8736], ["O", 0.9511, 0.0861, 0.6347], ["O", 0.3368, 0.0853, 0.4356], ["Ga", 0.0184, 0.3576, 0.4252], ["O", 0.6768, 0.1832, 0.3868], ["O", 0.7539, 0.8062, 0.6104], ["O", 0.8962, 0.849, 0.7995], ["Ga", 0.4395, 0.6839, 0.4875], ["O", 0.9479, 0.6775, 0.4739], ["O", 0.4707, 0.9564, 0.4373], ["O", 0.5278, 0.4527, 0.7898], ["O", 0.4282, 0.4946, 0.3668], ["O", 0.9088, 0.2033, 0.3977], ["Ga", 0.7843, 0.5493, 0.5711], ["Ga", 0.5285, 0.482, 0.5041], ["O", 0.5681, 0.6764, 0.2504], ["Ga", 0.6256, 0.161, 0.8668], ["O", 0.5233, 0.9185, 0.3479], ["O", 0.5629, 0.2517, 0.826], ["Ga", 0.8672, 0.9444, 0.7555], ["O", 0.3652, 0.8672, 0.7402], ["Ga", 0.7673, 0.1543, 0.4387], ["O", 0.539, 0.7267, 0.427], ["O", 0.2091, 0.1676, 0.6548], ["O", 0.6641, 0.5873, 0.5485], ["O", 0.5822, 0.8217, 0.5293], ["Ga", 0.048, 0.5963, 0.7338], ["Ga", 0.0578, 0.7154, 0.5277], ["O", 0.4521, 0.6375, 0.7424], ["O", 0.7467, 0.4914, 0.6351], ["O", 0.0433, 0.0269, 0.7225], ["O", 0.8105, 0.6063, 0.8427], ["O", 0.6083, 0.2748, 0.4623], ["O", 0.2698, 0.2115, 0.3483], ["O", 0.3613, 0.3733, 0.6025], ["Ga", 0.8137, 0.7006, 0.4632], ["Ga", 0.3508, 0.9018, 0.6754], ["O", 0.8077, 0.8178, 0.505], ["O", 0.4454, 0.5653, 0.5273], ["Ga", 0.4271, 0.6112, 0.8138], ["Ga", 0.8862, 0.1415, 0.5847], ["O", 0.7517, 0.2601, 0.6726], ["O", 0.8914, 0.075, 0.523], ["O", 0.212, 0.913, 0.6598], ["O", 0.9055, 0.1087, 0.7733], ["Ga", 0.4123, 0.6843, 0.677], ["O", 0.33, 0.7418, 0.4988], ["O", 0.667, 0.6272, 0.7017], ["Ga", 0.3719, 0.7822, 0.8663], ["Ga", 0.2977, 0.4263, 0.4167], ["Ga", 0.6128, 0.5808, 0.2834], ["Ga", 0.578, 0.6125, 0.3968], ["Ga", 0.8961, 0.3587, 0.8459], ["Ga", 0.0664, 0.1606, 0.6828], ["Ga", 0.2503, 0.8567, 0.7884], ["O", 0.4754, 0.3158, 0.5227], ["O", 0.1204, 0.2814, 0.7316], ["O", 0.0388, 0.9137, 0.6052], ["O", 0.3855, 0.3721, 0.4546], ["O", 0.4622, 0.9772, 0.5566], ["O", 0.2789, 0.4574, 0.7989], ["Ga", 0.1903, 0.62, 0.6286], ["Ga", 0.8469, 0.9522, 0.463], ["O", 0.1239, 0.5124, 0.7584], ["Ga", 0.9719, 0.8858, 0.3677], ["Ga", 0.5175, 0.058, 0.3803], ["O", 0.6259, 0.3461, 0.7211], ["O", 0.2086, 0.8687, 0.5086], ["O", 0.5914, 0.6835, 0.84], ["Ga", 0.154, 0.5028, 0.8258], ["O", 0.2517, 0.5419, 0.6741], ["O", 0.6692, 0.0491, 0.8404], ["Ga", 0.7562, 0.1024, 0.7823], ["O", 0.7972, 0.5024, 0.4148], ["Ga", 0.6488, 0.3213, 0.6456], ["O", 0.1923, 0.9672, 0.7883], ["O", 0.4691, 0.9587, 0.2476], ["O", 0.9806, 0.023, 0.3401], ["O", 0.395, 0.0427, 0.3385], ["O", 0.6413, 0.5784, 0.4521], ["Ga", 0.3135, 0.8329, 0.5498], ["O", 0.0362, 0.3291, 0.8402], ["O", 0.089, 0.3415, 0.4865], ["Ga", 0.9103, 0.9012, 0.6435], ["Ga", 0.7028, 0.2783, 0.5169], ["O", 0.7812, 0.8712, 0.8783], ["O", 0.305, 0.876, 0.8518], ["Ga", 0.617, 0.9858, 0.5454], ["Ga", 0.8144, 0.5768, 0.3541], ["Ga", 0.4492, 0.256, 0.4537], ["Ga", 0.4244, 0.3473, 0.3438], ["O", 0.088, 0.7162, 0.7822], ["Ga", 0.8004, 0.5965, 0.6909], ["Ga", 0.0516, 0.7655, 0.6342], ["O", 0.6874, 0.6267, 0.3454], ["O", 0.1395, 0.9261, 0.3747], ["Ga", 0.2425, 0.4535, 0.7309], ["O", 0.1639, 0.1801, 0.5423], ["Ga", 0.6575, 0.76, 0.6672], ["O", 0.9437, 0.6808, 0.5779], ["O", 0.0671, 0.5628, 0.5076], ["O", 0.6387, 0.0535, 0.7323], ["Ga", 0.679, 0.3358, 0.3982], ["O", 0.6936, 0.1219, 0.5035], ["Ga", 0.3704, 0.5223, 0.5909], ["Ga", 0.0254, 0.1517, 0.3817], ["Ga", 0.5038, 0.3018, 0.7694], ["O", 0.3757, 0.4217, 0.7022], ["O", 0.8553, 0.3274, 0.4612], ["Ga", 0.4714, 0.1176, 0.5944], ["O", 0.4793, 0.2541, 0.6389], ["Ga", 0.1335, 0.7735, 0.3577], ["O", 0.9242, 0.7536, 0.6752], ["O", 0.5228, 0.8486, 0.9033], ["O", 0.0121, 0.5295, 0.8505], ["O", 0.0142, 0.0739, 0.4441], ["O", 0.7244, 0.981, 0.4327], ["Ga", 0.6361, 0.8667, 0.8468], ["O", 0.8062, 0.8913, 0.6947], ["O", 0.0464, 0.5185, 0.4151], ["O", 0.9586, 0.3114, 0.5817], ["O", 0.2275, 0.7728, 0.3076], ["O", 0.4919, 0.0428, 0.6523], ["Ga", 0.9099, 0.5032, 0.4638], ["O", 0.7689, 0.2941, 0.8889], ["O", 0.1214, 0.1187, 0.8164], ["H", 0.7495, 0.5693, 0.2178], ["H", 0.4125, 0.919, 0.2204], ["H", 0.5891, 0.754, 0.267], ["H", 0.5833, 0.1716, 0.2431], ["H", 0.6074, 0.3336, 0.8418], ["H", 0.535, 0.9328, 0.9106], ["H", 0.7659, 0.8533, 0.913], ["H", 0.4192, 0.0109, 0.8875]]}, "structure_after_r2scan": {"lattice_angstrom": [[12.271, 0.0, 0.0], [-6.135, 10.627, 0.0], [0.0, 0.0, 27.236]], "sites_fractional": [["Mo", 0.1082, 0.7019, 0.0688], ["Te", 0.7765, 0.3717, 0.0033], ["Te", 0.7769, 0.3713, 0.1347], ["Mo", 0.2776, 0.0379, 0.0682], ["Te", 0.943, 0.703, 0.0022], ["Te", 0.9436, 0.7029, 0.1356], ["Mo", 0.108, 0.2023, 0.0693], ["Te", 0.7751, 0.8689, 0.0058], ["Te", 0.7769, 0.8689, 0.1358], ["Mo", 0.2752, 0.5361, 0.0702], ["Te", 0.9429, 0.2031, 0.0028], ["Te", 0.9448, 0.2051, 0.1364], ["Mo", 0.4446, 0.8688, 0.0693], ["Te", 0.1096, 0.5357, 0.0029], ["Te", 0.1082, 0.5363, 0.1356], ["Mo", 0.4419, 0.3677, 0.0694], ["Te", 0.109, 0.0361, 0.0027], ["Te", 0.1109, 0.0364, 0.1349], ["Mo", 0.6063, 0.7011, 0.0704], ["Te", 0.2753, 0.3694, 0.0037], ["Te", 0.2754, 0.3684, 0.1356], ["Mo", 0.7799, 0.0392, 0.0706], ["Te", 0.4404, 0.6995, 0.0041], ["Te", 0.4415, 0.703, 0.1367], ["Mo", 0.6085, 0.2048, 0.0693], ["Te", 0.2779, 0.8689, 0.0028], ["Te", 0.2766, 0.8701, 0.1339], ["Mo", 0.7773, 0.5388, 0.0692], ["Te", 0.4435, 0.2045, 0.0022], ["Te", 0.4416, 0.2019, 0.1356], ["Mo", 0.9445, 0.8685, 0.0694], ["Te", 0.6085, 0.5364, 0.0035], ["Te", 0.6079, 0.5346, 0.1352], ["Mo", 0.9433, 0.3694, 0.0691], ["Te", 0.614, 0.0387, 0.0053], ["Te", 0.6109, 0.0384, 0.1353], ["O", 0.3586, 0.7675, 0.6345], ["O", 0.8121, 0.4455, 0.5229], ["O", 0.1738, 0.7247, 0.5832], ["O", 0.3089, 0.6158, 0.8608], ["Ga", 0.3373, 0.246, 0.5563], ["Ga", 0.6646, 0.0692, 0.6648], ["O", 0.7126, 0.8993, 0.7809], ["Ga", 0.2021, 0.6213, 0.4516], ["O", 0.6443, 0.2348, 0.58], ["O", 0.4857, 0.7983, 0.8107], ["Ga", 0.9918, 0.6614, 0.8396], ["Ga", 0.0701, 0.2184, 0.7966], ["O", 0.2298, 0.5205, 0.5784], ["Ga", 0.5736, 0.8719, 0.4081], ["Ga", 0.2059, 0.0277, 0.621], ["O", 0.828, 0.2767, 0.7843], ["O", 0.1525, 0.3201, 0.39], ["O", 0.9691, 0.7138, 0.3459], ["Ga", 0.782, 0.3364, 0.7323], ["Ga", 0.5573, 0.8666, 0.7494], ["O", 0.3699, 0.204, 0.7356], ["O", 0.3284, 0.091, 0.5738], ["O", 0.0885, 0.6341, 0.6674], ["O", 0.8567, 0.8147, 0.4134], ["Ga", 0.0697, 0.9296, 0.827], ["O", 0.7493, 0.4022, 0.3298], ["O", 0.5083, 0.6418, 0.6276], ["Ga", 0.6575, 0.3583, 0.2731], ["Ga", 0.5324, 0.5322, 0.7348], ["O", 0.3103, 0.5574, 0.444], ["O", 0.524, 0.3933, 0.2851], ["O", 0.2215, 0.7639, 0.4179], ["O", 0.6327, 0.2308, 0.2359], ["Ga", 0.2892, 0.0707, 0.3703], ["Ga", 0.3839, 0.296, 0.6668], ["Ga", 0.3154, 0.9142, 0.4534], ["O", 0.7478, 0.5352, 0.2522], ["Ga", 0.6923, 0.745, 0.5502], ["Ga", 0.0669, 0.1703, 0.499], ["O", 0.5786, 0.8422, 0.6825], ["O", 0.7224, 0.0421, 0.6035], ["Ga", 0.3933, 0.8842, 0.3057], ["Ga", 0.0841, 0.4192, 0.5399], ["O", 0.881, 0.5119, 0.7286], ["Ga", 0.2095, 0.0959, 0.7543], ["O", 0.5223, 0.2937, 0.385], ["Ga", 0.7734, 0.7189, 0.8392], ["O", 0.5033, 0.0661, 0.9063], ["O", 0.0552, 0.8146, 0.8709], ["O", 0.962, 0.0822, 0.6334], ["O", 0.3463, 0.0776, 0.4363], ["Ga", 0.0275, 0.3506, 0.424], ["O", 0.6861, 0.1744, 0.3868], ["O", 0.7664, 0.8026, 0.6088], ["O", 0.9078, 0.8451, 0.7982], ["Ga", 0.4508, 0.6779, 0.4864], ["O", 0.9589, 0.672, 0.4725], ["O", 0.4807, 0.9475, 0.437], ["O", 0.5428, 0.4539, 0.7884], ["O", 0.4371, 0.4853, 0.3662], ["O", 0.9192, 0.1941, 0.3975], ["Ga", 0.7947, 0.5423, 0.5701], ["Ga", 0.5391, 0.4757, 0.503], ["O", 0.5712, 0.6615, 0.2499], ["Ga", 0.6386, 0.1586, 0.8683], ["O", 0.5324, 0.9098, 0.3475], ["O", 0.5829, 0.2538, 0.8238], ["Ga", 0.8789, 0.9405, 0.7545], ["O", 0.3715, 0.8512, 0.737], ["Ga", 0.7777, 0.1469, 0.4382], ["O", 0.5492, 0.7186, 0.4257], ["O", 0.2221, 0.1647, 0.6547], ["O", 0.6747, 0.5812, 0.5474], ["O", 0.594, 0.8159, 0.5281], ["Ga", 0.0568, 0.5899, 0.7326], ["Ga", 0.0683, 0.7106, 0.5266], ["O", 0.4797, 0.6531, 0.7405], ["O", 0.7578, 0.484, 0.6338], ["O", 0.0542, 0.022, 0.7207], ["O", 0.8213, 0.6026, 0.8404], ["O", 0.6184, 0.2677, 0.4617], ["O", 0.2783, 0.2025, 0.3493], ["O", 0.3743, 0.3701, 0.6026], ["Ga", 0.823, 0.6929, 0.4617], ["Ga", 0.3605, 0.895, 0.6735], ["O", 0.8186, 0.8107, 0.5038], ["O", 0.4558, 0.559, 0.5262], ["Ga", 0.441, 0.6177, 0.8132], ["Ga", 0.8945, 0.135, 0.5835], ["O", 0.7586, 0.2491, 0.6724], ["O", 0.9024, 0.0681, 0.522], ["O", 0.2227, 0.9072, 0.6576], ["O", 0.9162, 0.1054, 0.7713], ["Ga", 0.4269, 0.6866, 0.6743], ["O", 0.3402, 0.7332, 0.4999], ["O", 0.6764, 0.6208, 0.6984], ["Ga", 0.3862, 0.7874, 0.8664], ["Ga", 0.3077, 0.4197, 0.4159], ["Ga", 0.6235, 0.5689, 0.28], ["Ga", 0.5881, 0.6045, 0.3946], ["Ga", 0.91, 0.3533, 0.8453], ["Ga", 0.0772, 0.156, 0.6814], ["Ga", 0.2609, 0.8495, 0.7856], ["O", 0.4859, 0.31, 0.5222], ["O", 0.1323, 0.277, 0.7304], ["O", 0.0498, 0.9101, 0.6043], ["O", 0.3956, 0.3656, 0.4539], ["O", 0.4722, 0.972, 0.5552], ["O", 0.2979, 0.4656, 0.7955], ["Ga", 0.2, 0.6144, 0.6276], ["Ga", 0.8579, 0.9456, 0.4622], ["O", 0.1298, 0.503, 0.7567], ["Ga", 0.9811, 0.8769, 0.3667], ["Ga", 0.5271, 0.0489, 0.3797], ["O", 0.6381, 0.3425, 0.7198], ["O", 0.2208, 0.8628, 0.5097], ["O", 0.6037, 0.6826, 0.8389], ["Ga", 0.1668, 0.5025, 0.8245], ["O", 0.2666, 0.5458, 0.6743], ["O", 0.6847, 0.0466, 0.8418], ["Ga", 0.7659, 0.0975, 0.7824], ["O", 0.8065, 0.495, 0.4141], ["Ga", 0.6586, 0.314, 0.6454], ["O", 0.2031, 0.9608, 0.7837], ["O", 0.4716, 0.9489, 0.2486], ["O", 0.9921, 0.0157, 0.3396], ["O", 0.4019, 0.0315, 0.3393], ["O", 0.6505, 0.5715, 0.4507], ["Ga", 0.3248, 0.8237, 0.5515], ["O", 0.0521, 0.3271, 0.8382], ["O", 0.0985, 0.3345, 0.4855], ["Ga", 0.9211, 0.8959, 0.6427], ["Ga", 0.7123, 0.2717, 0.5164], ["O", 0.7946, 0.8669, 0.8779], ["O", 0.3173, 0.8767, 0.8483], ["Ga", 0.6263, 0.9791, 0.5447], ["Ga", 0.8218, 0.5664, 0.3526], ["Ga", 0.4591, 0.249, 0.4532], ["Ga", 0.4333, 0.3385, 0.3428], ["O", 0.098, 0.7101, 0.7803], ["Ga", 0.8097, 0.5896, 0.6895], ["Ga", 0.0614, 0.7596, 0.6327], ["O", 0.6961, 0.6161, 0.3433], ["O", 0.1478, 0.9172, 0.3754], ["Ga", 0.2495, 0.4492, 0.7292], ["O", 0.1759, 0.1806, 0.5429], ["Ga", 0.6696, 0.7561, 0.6653], ["O", 0.9526, 0.6763, 0.5762], ["O", 0.0769, 0.5562, 0.5067], ["O", 0.6462, 0.0451, 0.7331], ["Ga", 0.6883, 0.3276, 0.3974], ["O", 0.7052, 0.1163, 0.5032], ["Ga", 0.3821, 0.5176, 0.5897], ["Ga", 0.038, 0.1453, 0.381], ["Ga", 0.5188, 0.3024, 0.7691], ["O", 0.3878, 0.4248, 0.7011], ["O", 0.8665, 0.3215, 0.4594], ["Ga", 0.4813, 0.1121, 0.5938], ["O", 0.4889, 0.2489, 0.6389], ["Ga", 0.1403, 0.7631, 0.3596], ["O", 0.9336, 0.7472, 0.6735], ["O", 0.5351, 0.8455, 0.9032], ["O", 0.0234, 0.5248, 0.848], ["O", 0.0262, 0.0672, 0.4436], ["O", 0.7341, 0.9733, 0.4325], ["Ga", 0.6509, 0.8671, 0.8476], ["O", 0.8167, 0.8864, 0.6938], ["O", 0.0574, 0.5123, 0.4141], ["O", 0.9649, 0.3047, 0.5795], ["O", 0.2346, 0.7594, 0.3106], ["O", 0.5018, 0.0367, 0.6515], ["Ga", 0.9203, 0.4971, 0.4626], ["O", 0.7852, 0.2893, 0.8888], ["O", 0.1328, 0.1131, 0.8143], ["H", 0.7844, 0.5669, 0.2203], ["H", 0.4123, 0.9203, 0.2216], ["H", 0.6101, 0.7482, 0.2602], ["H", 0.5759, 0.1449, 0.2468], ["H", 0.6286, 0.3355, 0.84], ["H", 0.5536, 0.9265, 0.9172], ["H", 0.7866, 0.8585, 0.9135], ["H", 0.4269, 0.0231, 0.8865]]}, "definitions": "The barrier for holes is the channel's valence edge less the insulator's, and that for electrons is the insulator's conduction edge less the channel's. By our own rule, the glass's valence edge passes over one filled level for every 20 anions, which in oxides usually puts it 0.2 to 0.7 eV under the highest, and with nitrogen can put it further. Its conduction edge passes over up to as many empty levels that are spread over fewer than ten atoms.", "run_times": ["r²SCAN and HSE06 on the channel in our DFT code, 2 runs (3 to 12 atoms): 17 to 235 s each on 16 vCPUs (AMD EPYC, Intel Xeon).", "melt, quench and vibrations of the glass with PET-MAD, 6 runs (125 atoms): 2,142 to 2,286 s each on 4 vCPUs (AMD EPYC).", "r²SCAN relaxation of the glass in our DFT code, 6 runs (125 atoms): 135 to 645 s each on 16 vCPUs (AMD EPYC, Intel Xeon).", "levels of the glass in our DFT code, once with HSE06 and twice with dielectric-dependent PBE0, 6 runs (125 atoms): 434 to 827 s each on 16 vCPUs (AMD EPYC).", "melt and quench of the film with PET-MAD, 16 runs (182 atoms): 2,116 to 4,493 s each on 4 vCPUs (AMD EPYC).", "relaxation of the sheet on the film with PET-MAD and D3, 16 runs (218 atoms): 490 to 1,117 s each on 4 vCPUs (AMD EPYC).", "r²SCAN+rVV10 relaxation of the stack in our DFT code, 15 runs (218 atoms): 106 to 321 s each on 16 vCPUs (AMD EPYC, Intel Xeon).", "r²SCAN+rVV10 relaxation of the stack in our DFT code, with no result as it stopped with an error, 2 runs: 281 to 471 s each on 16 vCPUs (AMD EPYC, Intel Xeon)."]}